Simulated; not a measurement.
{"formula": "RaAgAmSe3", "space_group": "Cmcm", "property": "plasma frequency and Fermi velocity", "method": {"name": "r²SCAN+rVV10", "program": "The DFT code and BoltzTraP2 26.3.1", "known_error": "In our tests on 28 metals, its plasma frequencies missed the measured ones by 13% in the median and were mostly too high, most of all in the magnets Fe and FeSn, at 1.7 and 2.6 times the measured."}, "notes": ["BoltzTraP2 interpolated the bands from 306 irreducible k-points. The sums over the Fermi surface are at 300 K, without spin–orbit coupling. The plasma frequency is Drude's, unscreened. All electrons are taken to have one mean free path λ, which isn't calculated. Correlations that make electrons heavier are left out.", "In reality an actinide's 5f bands are much changed by spin–orbit coupling and by correlation, which are left out, so these figures are only a rough guide wherever those bands reach the Fermi level.", "These are the figures of the magnetic order that is given, and can change much with that order.", "The remaining notes are on the crystal's structure and ground state.", "Nearly all the compounds of Am and Ra from which the hull is built are copies of like elements' compounds, so a missing competing phase is likelier than usual.", "A partly filled 5f shell has several states in r²SCAN, and a calculation can end in one that is up to 0.1 eV per atom above the lowest, with another gap and another ranking of the magnetic orders. In our tests against measurement, r²SCAN bound trivalent americium too weakly, by about 0.8 eV for each Am atom, and tetravalent by 0.4. So it can make americium divalent where it really isn't.", "The ground state's moments on americium are the spins alone, without the orbital moments that spin–orbit coupling brings. In trivalent americium, the usual kind, the orbital moment cancels the spin, so americium may really have no moment.", "r²SCAN puts the filled 5f levels of americium too high and the empty ones too low, which can close a gap, and then makes its magnetic order unreliable.", "r²SCAN+rVV10 can give a metal moments that are too large, or that the real one lacks, and can choose the wrong order."], "values": {"plasma_frequency_eV": 1.34, "rms_fermi_velocity_1e5_m_per_s": 1.95, "resistivity_times_mean_free_path_1e-16_ohm_m2": 57.7, "lowest_plasma_frequency_eV": 0.71, "highest_plasma_frequency_eV": 1.77, "resistivity_times_mean_free_path_along_best_axis_1e-16_ohm_m2": 33.7, "resistivity_times_mean_free_path_along_worst_axis_1e-16_ohm_m2": 162, "spin_polarisation_of_current_percent": 100}, "structure": {"cell": {"a": 4.36, "b": 14.369, "c": 10.829}, "sites": [["Ag", "4c", 0, 0.4683, 0.25], ["Ra", "4c", 0, 0.7489, 0.25], ["Am", "4a", 0, 0, 0], ["Se", "4c", 0, 0.0751, 0.25], ["Se", "8f", 0, 0.3647, 0.0498]], "relaxed_in": "r²SCAN+rVV10", "starting_structure": "a guess, made by putting other elements into another crystal's structure, with its cell estimated from like compounds, by learned potentials and a fit to DFT's volumes"}, "ground_state": {"method": "r²SCAN+rVV10", "program": "dft", "energy_above_hull_meV_per_atom": 0, "magnetic_order": "ferromagnetic"}, "notes_on_the_results": {"notes": ["The plasma frequency is 1.77 eV along a, 1.32 along c and 0.71 along b, with a root mean square of 1.34.", "The resistivity times λ is 33.7 × 10⁻¹⁶ Ω m² along a, 62.0 along c and 162 along b, with a harmonic mean of 57.7.", "The mean plasma frequency is 1.34 eV for the majority spin and 0.00 eV for the minority spin, which add in squares. In these sums the two spins have 0.51 and 0.00 states per eV and atom. With one relaxation time, the current's spin polarisation is 100%, in favour of the majority spin."]}, "run_times": {"this_property": ["r²SCAN+rVV10 single point with band energies, 5 runs (12 atoms, 288 k-points, spin-polarised): from 2.3 min (bands at 306 k-points) to 4.5 min (bands at 320 k-points) on 16 vCPUs, summing to 17 min.", "BoltzTraP2, band interpolation and Boltzmann transport, 3 runs (12 atoms, 6 bands): from 3 s (66 irreducible k-points) to 4 s (120 irreducible k-points) on 4 vCPUs (AMD EPYC), summing to 10 s.", "Together these used 4.6 vCPU-hours."]}}